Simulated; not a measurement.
{"subject": "A step of wet etching: the Sn–N bond of SnF₃–NHSn(OH)₃, attacked in water by HF, with 3 further water molecules", "context": "The cluster is a free molecule that stands for one site of the oxidised surface of a nitride of Sn, with no lattice to hold it. A metal starts with at most four neighbours here, fewer than it has in many solids, and so may react far more easily than its film. Its levels include its uptake of water, which is taken to be fast, so they aren't like for like with a nonmetal's. It can take up only the case's own few waters, which it shares with any second metal, so it may still have too few. The etchant is met in dilute HF. Clusters and etchants are crossed systematically, so this needn't be a workable etch, and one step's rate isn't a film's etch rate.", "cluster_smiles": "[OH][Sn]([OH])([OH])[NH:2][Sn:1]([F])([F])[F]", "etchant_smiles": "[FH:3]", "numbered_atoms": "1 is the centre, 2 leaves it, and 3 or an atom like it attacks. Protons on N, O, S and halogens are free to move, so the names are of the starting forms.", "total_charge": 0, "method": {"search": "A learned potential (OrbMol-v2), with a correction for the solvent that we fitted to DFT, searched at random for the complexes, intermediates and saddles, with protons passing directly or by way of the other molecules. It kept only paths on which the named etchant breaks the named bond, though a water may bind the centre too, and which leave the cluster's other bonds whole. So an attack by another of the molecules, on another bond or on a capping group may be faster. It also left out structures with a further bridge to a metal, which can be much lower. Most of that search ran on a quicker network that we taught to copy the potential, which then refined the lowest. A second search tried more of the waters on each metal, and other ways of sharing them and their protons, at the minima and saddles of the likelier paths, and a third did so again at those that then seemed to decide the barrier. DFT converged those that seemed clearly lower, and ωB97M-V chose among them. B3LYP-D4 binds each of a metal's ligands about 10 kJ/mol more weakly than ωB97M-V. That, and its liking for H₃O⁺, were then allowed for in choosing those forms, the paths and the side wells. All structures are closed shells, so no path by way of radicals, or of the solid's own electrons and holes, was searched.", "structures_and_vibrations": "B3LYP-D4 in PySCF, in a C-PCM continuum of water with SMD's radii (but at least 2 Å for metals), then converged the lowest candidates, followed each saddle downhill to both its ends by relaxations in short steps, and gave the vibrations, by differences of its forces. Its basis is def2-SVP on H to F, and def2-TZVP on heavier atoms without the main groups' f functions, with diffuse functions on N, chalcogens and halogens. Every structure, vibration and energy here is from DFT or beyond. ", "energies": "Final energies are single points by PySCF, in the def2-TZVPD basis with density fitting, in SMD's continuum of water at 25 °C, with SMD18's radii for Br and I and at least 2 Å for each metal. Elements past Kr have def2's scalar-relativistic core potentials, and there is no other relativity, no spin–orbit coupling and no counterpoise correction. The second continuum is C-PCM, with 1.2 times the van der Waals radii (1.32 Å for H, and at least 2.4 Å for metals) and no surface tensions. The values in a vacuum are on the same structures. There most ions with two or more negative charges don't bind their last electrons, which only the basis holds in. CCSD(T) is a composite estimate of its basis limit in a vacuum, with ωB97M-V's solvation energy added: Hartree–Fock in quadruple zeta, MP2's correlation extrapolated from triple and quadruple zeta (both by PySCF), and Psi4's DLPNO-CCSD(T) less its local MP2 in triple zeta, with its normal cut-offs, but for a tight one on pairs and looser ones on triples. The bases are jun-cc-pV(n+d)Z for H, B to F and Al to Cl, cc-pwCVnZ for the d block, and aug-cc-pwCVnZ less its highest diffuse shell for the heavier p block, with core potentials from Cu on. The d block's outer cores and the heavier p block's d shells are correlated, and other cores are frozen. On 14 small reactions of ours, the local approximation was 0.014 eV (0.6% of their mean size) from canonical CCSD(T) on average, and at most 0.04 eV (3%), and bound every complex a little too weakly.", "charges_and_bond_orders": "Charges, Wiberg's bond orders (both in intrinsic atomic orbitals) and frontier levels are ωB97M-V's in SMD. Atoms are numbered by their lines in that point's own structure, and angles are in degrees.", "free_energies": "A free energy adds to each method's energy the zero-point and thermal terms of a rigid rotor and harmonic oscillator, with Grimme's free-rotor entropy for soft modes, at 1 mol/L. Each state is the lowest arrangement that was found for it, with no symmetry number or entropy of conformers, so values are for one bond. Changes of conformer and of hydrogen bonds, the moves of protons away from an intermediate's centre or within the reactants' and products' complexes, and a metal's uptake of water are all taken to be fast.", "barriers_and_rates": "The barrier is the largest rise in free energy along the path, from the separate reactants, their complex, or any intermediate that is reached before that rise's top. B3LYP-D4, with estimated thermal terms, judges which minima off the path are so reached. But where such a minimum seemed deep enough to raise the barrier, and its way in lay within about 30 kJ/mol of that top, ωB97M-V at 25 °C settles it for all methods. Every method's barrier is along the path that is lowest by ωB97M-V, which needn't be its own lowest. Rates are Eyring's, with no tunnelling or recrossing. The continuum is that of pure water at 25 °C at every temperature, which is a rough stand-in for a hot or concentrated bath, and its own entropy is counted in the energy. Bringing molecules together costs a gas's entropy here, so a barrier from the separate reactants probably grows too fast with temperature, by roughly 15 kJ/mol in 100 K, and these rates give no reliable activation energy."}, "known_errors": "These calculations missed their check against measurements, in every method. On 31 measured rates of molecules in water, ωB97M-V's barriers are 13 kJ/mol (17%) off on average, which is over a hundredfold in rate. It orders 49 of 53 clearly different pairs of molecules' rates rightly, but its differences are about as far off as the measured ones are large. Against 19 etch rates of Si, Ge and their compounds, each taken as one site's barrier, it's 27 kJ/mol (30%) off, and orders only 16 of 21 clear pairs rightly, so it doesn't predict selectivities. Its 22 activation energies are 30 kJ/mol (51%) too low on average. No molecule tested an oxidation, fluoride's attack on Si, or any bond of Si or Ge but Si–O, and nothing tested HfO₂, ZrO₂, a low-k film or any III–V compound but AlN. For metals, ωB97M-V's barriers are 15 kJ/mol (29%) too low on average for eight exchanges on dissolved Al and Ga. Against nine etch rates of metals' oxides they are 44 (54%) too low, and order only 8 of 14 clear pairs rightly. In our own tests, three new searches in place of the one, with an earlier and less thorough way of following them up, moved 102 barriers by 4 kJ/mol (6%) on average, 13 of them by over 10, and by at most 26. Converging and vibrating the structures again in a triple-zeta basis on every atom moved 21 smaller cases' barriers by 1.2 kJ/mol (1.4%) on average, and by at most 4. The forces leave out the grid's response. Adding it, on a finer grid, moved 34 structures' free energies by 0.3 kJ/mol on average (0.4% of a typical barrier), and by at most 3.", "separate_reactants": {"about": "The zero of every level is the cluster alone at 1 mol/L, and the etchant together with its waters at 1 mol/L, each in the continuum. Its metal has taken up no more water there, so the other levels include any that it then binds.", "cluster": {"centre": "Sn6", "centre's_charge": 2.15, "centre's_neighbours": [{"atoms": "Sn6–N5", "group": "NH(Sn), which leaves", "length_ang": 1.978, "bond_order": 0.9, "charge": -1.14, "hydrogen_bonds_accepted": 0}, {"atoms": "Sn6–F7", "group": "F", "length_ang": 1.948, "bond_order": 0.57, "charge": -0.62, "hydrogen_bonds_accepted": 0, "angle_from_the_leaving_atom": 121}, {"atoms": "Sn6–F8", "group": "F", "length_ang": 1.943, "bond_order": 0.58, "charge": -0.61, "hydrogen_bonds_accepted": 0, "angle_from_the_leaving_atom": 115}, {"atoms": "Sn6–F9", "group": "F", "length_ang": 1.943, "bond_order": 0.58, "charge": -0.62, "hydrogen_bonds_accepted": 0, "angle_from_the_leaving_atom": 114}], "highest_filled_eV": -10.804, "lowest_empty_eV": -0.863}, "etchant_with_its_waters": {"molecules": "HF + 3 H₂O", "highest_filled_eV": -11.694}}, "mechanism": "binding first: the metal takes a new group, beside its waters or in place of one, and the bond breaks afterwards", "lowest_path_found": [{"point": "the reactants' complex", "molecules": "Sn₂H₁₀NO₆F₃ + HF", "free_energy_at_25_C_kJ_per_mol": {"ωB97M-V": -154.0, "PBE0-D3(BJ)": -143.6, "r²SCAN-D4": -170.9, "LC-ωPBE-D3(BJ)": -153.1, "ωB97M-V in C-PCM": -161.6}, "energy_without_thermal_terms_by_ωB97M-V_kJ_per_mol": -241.2, "centre": "Sn6", "centre's_charge": 2.06, "centre's_neighbours": [{"atoms": "Sn6–N5", "group": "NH₂(Sn), which leaves", "length_ang": 2.206, "bond_order": 0.44, "charge": -0.96, "hydrogen_bonds_accepted": 0}, {"atoms": "Sn6–F7", "group": "F", "length_ang": 1.997, "bond_order": 0.48, "charge": -0.67, "hydrogen_bonds_accepted": 0, "angle_from_the_leaving_atom": 90}, {"atoms": "Sn6–F8", "group": "F", "length_ang": 1.996, "bond_order": 0.48, "charge": -0.67, "hydrogen_bonds_accepted": 0, "angle_from_the_leaving_atom": 89}, {"atoms": "Sn6–F9", "group": "F", "length_ang": 1.992, "bond_order": 0.49, "charge": -0.67, "hydrogen_bonds_accepted": 0, "angle_from_the_leaving_atom": 176}, {"atoms": "Sn6–O12", "group": "OH", "length_ang": 2.038, "bond_order": 0.55, "charge": -0.89, "hydrogen_bonds_accepted": 1, "angle_from_the_leaving_atom": 88}, {"atoms": "Sn6–O13", "group": "OH₂", "length_ang": 2.199, "bond_order": 0.34, "charge": -0.72, "hydrogen_bonds_accepted": 0, "angle_from_the_leaving_atom": 88}]}, {"point": "saddle 1", "what": "Between the two ends of its descents, Sn6–F10 forms, H20 moves from O13 to O11 and H23 moves from F10 to O13.", "unstable_mode_per_cm": "59i", "that_mode_mostly_changes": ["Sn6–F10"], "free_energy_at_25_C_kJ_per_mol": {"ωB97M-V": -88.3, "PBE0-D3(BJ)": -83.1, "r²SCAN-D4": -106.4, "LC-ωPBE-D3(BJ)": -86.6, "ωB97M-V in C-PCM": -89.2}, "energy_without_thermal_terms_by_ωB97M-V_kJ_per_mol": -172.8, "centre": "Sn6", "centre's_charge": 2.09, "centre's_neighbours": [{"atoms": "Sn6–N5", "group": "NH₂(Sn), which leaves", "length_ang": 2.158, "bond_order": 0.52, "charge": -0.95, "hydrogen_bonds_accepted": 0}, {"atoms": "Sn6–F7", "group": "F", "length_ang": 1.998, "bond_order": 0.48, "charge": -0.63, "hydrogen_bonds_accepted": 1, "angle_from_the_leaving_atom": 86}, {"atoms": "Sn6–F8", "group": "F", "length_ang": 1.977, "bond_order": 0.53, "charge": -0.64, "hydrogen_bonds_accepted": 0, "angle_from_the_leaving_atom": 160}, {"atoms": "Sn6–F9", "group": "F", "length_ang": 1.961, "bond_order": 0.54, "charge": -0.64, "hydrogen_bonds_accepted": 0, "angle_from_the_leaving_atom": 100}, {"atoms": "Sn6–F10", "group": "FH", "length_ang": 3.316, "bond_order": 0.04, "charge": -0.57, "hydrogen_bonds_accepted": 1, "angle_from_the_leaving_atom": 86}, {"atoms": "Sn6–O12", "group": "OH", "length_ang": 2.003, "bond_order": 0.63, "charge": -0.88, "hydrogen_bonds_accepted": 1, "angle_from_the_leaving_atom": 88}], "other_changing_bonds": [{"atoms": "F10–H23", "length_ang": 1.053, "bond_order": 0.5}, {"atoms": "O13–H23", "length_ang": 1.337, "bond_order": 0.32}]}, {"point": "intermediate 1", "what": "an intermediate with the bond whole, and a new group other than water on the metal", "molecules": "Sn₂H₁₁NO₆F₄", "free_energy_at_25_C_kJ_per_mol": {"ωB97M-V": -194.4, "PBE0-D3(BJ)": -174.4, "r²SCAN-D4": -209.3, "LC-ωPBE-D3(BJ)": -190.6, "ωB97M-V in C-PCM": -202.4}, "energy_without_thermal_terms_by_ωB97M-V_kJ_per_mol": -280.0, "centre": "Sn6", "centre's_charge": 2.08, "centre's_neighbours": [{"atoms": "Sn6–N5", "group": "NH₂(Sn), which leaves", "length_ang": 2.195, "bond_order": 0.46, "charge": -0.95, "hydrogen_bonds_accepted": 0}, {"atoms": "Sn6–F7", "group": "F", "length_ang": 2.007, "bond_order": 0.46, "charge": -0.68, "hydrogen_bonds_accepted": 0, "angle_from_the_leaving_atom": 90}, {"atoms": "Sn6–F8", "group": "F", "length_ang": 1.999, "bond_order": 0.49, "charge": -0.67, "hydrogen_bonds_accepted": 0, "angle_from_the_leaving_atom": 175}, {"atoms": "Sn6–F9", "group": "F", "length_ang": 2.049, "bond_order": 0.4, "charge": -0.64, "hydrogen_bonds_accepted": 1, "angle_from_the_leaving_atom": 88}, {"atoms": "Sn6–F10", "group": "F", "length_ang": 2.005, "bond_order": 0.47, "charge": -0.68, "hydrogen_bonds_accepted": 0, "angle_from_the_leaving_atom": 87}, {"atoms": "Sn6–O12", "group": "OH", "length_ang": 2.057, "bond_order": 0.51, "charge": -0.87, "hydrogen_bonds_accepted": 1, "angle_from_the_leaving_atom": 92}]}, {"point": "held point 1", "what": "No lower saddle was found for this part, in which Sn6–N5 breaks. In its place this is the structure relaxed with N5–Sn6 held apart, from which DFT falls to the bonded side when it's let go.", "force_left_on_that_bond_eV_per_ang": 0.15, "free_energy_at_25_C_kJ_per_mol": {"ωB97M-V": -98.4, "PBE0-D3(BJ)": -78.2, "r²SCAN-D4": -108.7, "LC-ωPBE-D3(BJ)": -89.4, "ωB97M-V in C-PCM": -114.3}, "energy_without_thermal_terms_by_ωB97M-V_kJ_per_mol": -174.8, "centre": "Sn6", "centre's_charge": 2.16, "centre's_neighbours": [{"atoms": "Sn6–N5", "group": "NH₂(Sn), which leaves", "length_ang": 3.695, "bond_order": 0.04, "charge": -1.01, "hydrogen_bonds_accepted": 0}, {"atoms": "Sn6–O4", "group": "OH", "length_ang": 1.989, "bond_order": 0.64, "charge": -0.86, "hydrogen_bonds_accepted": 1, "angle_from_the_leaving_atom": 68}, {"atoms": "Sn6–F7", "group": "F", "length_ang": 2.013, "bond_order": 0.44, "charge": -0.62, "hydrogen_bonds_accepted": 1, "angle_from_the_leaving_atom": 79}, {"atoms": "Sn6–F8", "group": "F", "length_ang": 1.987, "bond_order": 0.5, "charge": -0.66, "hydrogen_bonds_accepted": 0, "angle_from_the_leaving_atom": 97}, {"atoms": "Sn6–F9", "group": "F", "length_ang": 1.96, "bond_order": 0.54, "charge": -0.64, "hydrogen_bonds_accepted": 0, "angle_from_the_leaving_atom": 69}, {"atoms": "Sn6–F10", "group": "F", "length_ang": 1.959, "bond_order": 0.54, "charge": -0.64, "hydrogen_bonds_accepted": 0, "angle_from_the_leaving_atom": 169}]}, {"point": "the products' complex", "molecules": "SnH₃O₂F₄⁻ + SnH₈NO₄⁺", "free_energy_at_25_C_kJ_per_mol": {"ωB97M-V": -200.8, "PBE0-D3(BJ)": -186.0, "r²SCAN-D4": -218.5, "LC-ωPBE-D3(BJ)": -200.0, "ωB97M-V in C-PCM": -212.0}, "energy_without_thermal_terms_by_ωB97M-V_kJ_per_mol": -285.9, "centre": "Sn6", "centre's_charge": 2.11, "centre's_neighbours": [{"atoms": "Sn6–N5", "group": "NH₃(Sn), which leaves", "length_ang": 6.253, "bond_order": 0, "charge": -0.78, "hydrogen_bonds_accepted": 0}, {"atoms": "Sn6–F7", "group": "F", "length_ang": 2.015, "bond_order": 0.44, "charge": -0.64, "hydrogen_bonds_accepted": 1}, {"atoms": "Sn6–F8", "group": "F", "length_ang": 1.999, "bond_order": 0.47, "charge": -0.68, "hydrogen_bonds_accepted": 0}, {"atoms": "Sn6–F9", "group": "F", "length_ang": 1.996, "bond_order": 0.48, "charge": -0.68, "hydrogen_bonds_accepted": 0}, {"atoms": "Sn6–F10", "group": "F", "length_ang": 1.995, "bond_order": 0.48, "charge": -0.67, "hydrogen_bonds_accepted": 0}, {"atoms": "Sn6–O12", "group": "OH", "length_ang": 2.033, "bond_order": 0.54, "charge": -0.87, "hydrogen_bonds_accepted": 1}, {"atoms": "Sn6–O13", "group": "OH₂", "length_ang": 2.174, "bond_order": 0.35, "charge": -0.72, "hydrogen_bonds_accepted": 0}]}], "barrier": {"at_25_C_kJ_per_mol": {"ωB97M-V": 96.0, "PBE0-D3(BJ)": 96.3, "r²SCAN-D4": 100.7, "LC-ωPBE-D3(BJ)": 101.2, "ωB97M-V in C-PCM": 88.2}, "range_over_the_methods_kJ_per_mol": 13.0, "that_range_as_percent_of_ωB97M-V's_barrier": 14, "by_ωB97M-V_it_runs": "from intermediate 1 to held point 1", "its_parts_by_ωB97M-V_kJ_per_mol": {"energy_in_a_vacuum": 36.3, "the_continuum": 68.9, "zero_point_energy": -5.5, "thermal_enthalpy": 2.3, "minus_T_times_entropy": -5.9}, "the_same_rise_by_the_structures'_B3LYP-D4_kJ_per_mol": 100.9}, "rates": [{"celsius": 25, "barrier_by_ωB97M-V_kJ_per_mol": 96.0, "log10_of_the_rate_per_second_with_1_mol_per_L_of_etchant": {"ωB97M-V": -4.0, "PBE0-D3(BJ)": -4.1, "r²SCAN-D4": -4.8, "LC-ωPBE-D3(BJ)": -4.9, "ωB97M-V in C-PCM": -2.7}}, {"celsius": 80, "barrier_by_ωB97M-V_kJ_per_mol": 95.2, "log10_of_the_rate_per_second_with_1_mol_per_L_of_etchant": {"ωB97M-V": -1.2, "PBE0-D3(BJ)": -1.3, "r²SCAN-D4": -1.9, "LC-ωPBE-D3(BJ)": -2.0, "ωB97M-V in C-PCM": -0.1}}], "net_reaction": {"about": "That bond's reaction with the neutral reagent, between separate molecules in the continuum with no explicit water, each at 1 mol/L but for water, which is pure. Against eight measured equilibria, ωB97M-V's net reactions are 28 kJ/mol (109%) too favourable for the four in which HF replaces a borate's OH, and 6 (47%) off on average for the rest. Against the NBS tables (Wagman et al., J. Phys. Chem. Ref. Data 11, Suppl. 2, 1982), ωB97M-V in SMD hydrates a lone HF 14 kJ/mol (43%) too weakly, and a water 4 kJ/mol (16%) too strongly, which by itself makes the side with HF too high.", "smiles": "F + [OH][Sn]([OH])([OH])[NH][Sn]([F])([F])[F] >> [F][Sn]([F])([F])[F] + [NH2][Sn]([OH])([OH])[OH]", "free_energy_at_25_C_kJ_per_mol": {"ωB97M-V": -6.5, "PBE0-D3(BJ)": -4.3, "r²SCAN-D4": -13.3, "LC-ωPBE-D3(BJ)": -5.1, "CCSD(T)": -1.8, "ωB97M-V in C-PCM": -3.3}, "energy_without_thermal_terms_by_ωB97M-V_kJ_per_mol": 4.7}, "starts_in_the_search": 11698, "doubts": ["Some of these results are doubtful; see the notes after them."], "series": ["MF₃–NHM(OH)₃, in which what changes is the element M", "SnF₃–NHSn(OH)₃ with each etchant"], "structures_ang": {"the separate cluster": ["O 1.483 -2.044 1.238", "Sn 0.034 -0.720 0.980", "O -0.537 -0.207 2.809", "O -1.478 -1.328 -0.150", "N 0.792 0.817 -0.112", "Sn 0.210 1.425 -1.902", "F 0.390 0.282 -3.469", "F 1.083 3.043 -2.533", "F -1.678 1.873 -1.998", "H 1.307 -2.628 1.995", "H -1.299 0.397 2.785", "H -2.107 -1.884 0.339", "H 1.798 0.973 0.018"], "the reactants' complex": ["O -0.608 1.275 -2.209", "Sn -0.588 1.458 -0.154", "O -2.090 0.142 0.032", "O -0.483 1.369 2.049", "N 1.267 0.435 -0.126", "Sn 1.313 -1.661 0.559", "F 3.100 -1.350 1.394", "F 2.158 -2.159 -1.180", "F 1.264 -3.581 1.088", "F -0.500 -0.993 -2.998", "O -0.765 3.412 0.057", "O 0.301 -1.062 2.223", "O -0.581 -1.990 -0.509", "H -0.499 -1.809 -1.480", "H -2.496 0.161 0.915", "H 0.134 1.987 2.477", "H 1.918 0.958 0.474", "H -1.298 -1.353 -0.216", "H -0.761 3.854 -0.809", "H -0.363 -1.704 2.521", "H -0.184 0.415 2.280", "H 1.669 0.465 -1.071", "H -1.352 1.734 -2.634", "H -0.555 -0.003 -2.682"], "saddle 1": ["O 0.862 -1.895 2.871", "Sn 0.702 -1.001 1.111", "O 1.057 0.849 2.333", "O 2.339 -0.430 0.154", "N -1.142 -0.016 0.613", "Sn -1.219 1.733 -0.647", "F -2.069 0.542 -2.006", "F -0.826 2.964 -2.143", "F -2.847 2.573 0.052", "F 1.319 0.388 -2.303", "O 0.090 -2.542 -0.076", "O 0.276 2.491 0.450", "O -0.209 -1.437 -2.497", "H 0.637 -2.838 2.794", "H 0.496 0.943 3.122", "H 2.100 -0.138 -0.751", "H -1.770 -0.721 0.205", "H 0.722 3.254 0.048", "H 0.722 -3.279 -0.079", "H -0.123 -1.941 -1.636", "H -1.578 0.267 1.503", "H 0.859 1.632 1.738", "H 0.669 -0.432 -2.421", "H -1.066 -0.967 -2.435"], "intermediate 1": ["O 1.167 1.094 2.354", "Sn -0.220 0.935 0.907", "O -1.177 2.689 1.071", "O -1.648 -0.044 2.343", "N 0.425 -1.062 0.480", "Sn 0.768 -1.966 -1.491", "F 2.603 -2.541 -0.916", "F 0.960 -2.892 -3.252", "F -1.118 -1.366 -2.024", "F -0.032 -3.643 -0.736", "O -1.887 0.495 -0.461", "O 1.463 -0.198 -2.280", "O 0.981 1.663 -0.713", "H 1.155 1.973 2.766", "H -0.743 3.250 1.735", "H -1.474 0.149 3.281", "H -0.235 -1.688 0.957", "H 0.605 2.434 -1.173", "H -1.689 -0.206 -1.152", "H -2.246 1.271 -0.925", "H 1.309 -1.175 0.992", "H -2.590 0.153 2.193", "H 1.223 0.925 -1.437", "H 2.402 -0.250 -2.521"], "held point 1": ["O 1.295 0.093 1.047", "Sn -0.742 0.995 0.818", "O 0.268 2.571 1.554", "O 1.952 -1.832 -0.596", "N -1.283 -0.851 0.161", "Sn 1.111 -2.050 -2.385", "F 1.275 -0.055 -2.598", "F 0.809 -3.996 -2.119", "F -0.688 -1.899 -3.147", "F 2.368 -2.332 -3.861", "O -2.568 1.864 0.650", "O -1.008 0.384 3.016", "O -0.153 1.631 -1.223", "H 2.027 0.730 1.082", "H -0.335 3.318 1.701", "H 1.557 -0.629 0.395", "H -2.302 -0.944 0.170", "H -1.042 1.126 3.645", "H 0.403 0.991 -1.747", "H -2.542 2.815 0.839", "H -0.904 -1.586 0.763", "H 1.989 -2.676 -0.113", "H 0.309 2.487 -1.247", "H -1.797 -0.158 3.195"], "the products' complex": ["O 0.472 1.853 -1.076", "Sn -0.517 1.610 0.617", "O -0.044 0.015 1.741", "O -1.923 0.285 -0.386", "N 0.806 2.998 1.722", "Sn 0.846 -2.333 -1.547", "F 1.723 -0.527 -1.369", "F -0.031 -4.128 -1.591", "F 1.436 -2.486 -3.448", "F 2.540 -3.176 -0.914", "O -2.016 2.799 1.132", "O -0.887 -1.365 -1.984", "O 0.304 -2.250 0.557", "H 0.930 1.009 -1.296", "H 0.651 0.180 2.400", "H -2.529 -0.194 0.204", "H 0.791 3.927 1.286", "H -1.566 -1.975 -2.315", "H -2.856 2.510 0.737", "H 0.881 -2.782 1.131", "H 1.780 2.675 1.720", "H -1.499 -0.417 -1.030", "H 0.191 -1.342 1.009", "H 0.518 3.113 2.700"]}, "notes_on_the_results": {"doubts": ["The highest point of the climb is held point 1, and no saddle, so the barrier is only a rough one."]}, "run_times": ["search by a learned potential (OrbMol-v2) plus a model of solvation (24 atoms): 686 s on 32 vCPUs (Intel Xeon).", "convergence of saddles, with the descents to their ends, by B3LYP-D4 in C-PCM water, in PySCF, 5 runs (24 atoms): 675 to 1,535 s each on 8 vCPUs (AMD EPYC).", "relaxation of the lowest candidates by B3LYP-D4 in C-PCM water, in PySCF, 6 runs (13 to 24 atoms): 310 to 857 s each on 8 vCPUs (AMD EPYC, Intel Xeon).", "search by a learned potential (OrbMol-v2) plus a model of solvation, 6 runs (11 to 24 atoms): 125 to 1,309 s each on 16 vCPUs (AMD EPYC, Intel Xeon).", "vibrations by B3LYP-D4 in C-PCM water, in PySCF, 7 runs (13 to 24 atoms): 198 to 2,204 s each on 16 vCPUs (AMD EPYC, Intel Xeon).", "def2-TZVPD single points in PySCF, in four functionals in SMD water, and in ωB97M-V also in C-PCM and a vacuum, 8 runs (24 atoms): 492 to 833 s each on 8 vCPUs (AMD EPYC, Intel Xeon).", "relaxation of the lowest candidates by B3LYP-D4 in C-PCM water, in PySCF, 8 runs (2 to 11 atoms): 12 to 120 s each on 4 vCPUs (AMD EPYC, Intel Xeon).", "vibrations by B3LYP-D4 in C-PCM water, in PySCF, 5 runs (2 to 11 atoms): 7 to 135 s each on 4 vCPUs (AMD EPYC, Intel Xeon).", "def2-TZVPD single points in PySCF, in four functionals in SMD water, and in ωB97M-V also in C-PCM and a vacuum, 6 runs (2 to 13 atoms): 11 to 374 s each on 4 vCPUs (AMD EPYC, Intel Xeon).", "search by a learned potential (OrbMol-v2) plus a model of solvation, 3 runs (2 to 10 atoms): 11 to 267 s each on 4 vCPUs (AMD EPYC)."]}